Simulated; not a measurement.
{"property": "adsorption energy", "adsorbate": "AlEt3", "adsorbate_name": "triethylaluminium", "adsorbate_formula": "C6H15Al", "surface": "Ir(111), with a quarter layer of O in fcc hollows (2×2)", "series": ["Adsorption of compounds of Al on Ir(111), with a quarter layer of O in fcc hollows (2×2), changing the ligands", "Adsorption of AlEt3 on metals with adsorbed O, changing the metal, with its usual cover of O"], "definition": "The energy of the slab with one adsorbate, less those of the relaxed clean slab and the free adsorbate, so that a negative one means binding. It has no zero-point, thermal or spin–orbit term.", "method": "Plane-wave PAW DFT, with a dipole correction and Gaussian smearing of 0.2 eV, extrapolated to none. r²SCAN+rVV10 relaxed the slabs at a cutoff of 570 eV with a shifted 2×2 mesh, and their energies are single points with a shifted 3×3 mesh. rev-vdW-DF2 and vdW-DF2 each relaxed the lowest structure and its references again, with no search of its own (so a looser form may be lower in it) and with the slab scaled to its own lattice, at 510 eV (570 for vdW-DF2). The free adsorbate is in a box, at Γ with 0.01 eV of smearing, relaxed from a conformer that the learned potential OrbMol chose. The DFT code's cutoffs are the middle of a smooth edge, and its single points have its search for lower electronic states. The slab's runs have no spin.", "slab": "The slab was cut from the bulk crystal, with 4 atomic layers. The lowest 2 are held at the bulk's places. Its cell has 64 Ir and 4 O, and one adsorbate on one side, which is 0.98 per nm².", "search": "The learned potential PET-MAD with D3 and another learned potential proposed poses from 240 starts and 48 further moves. DFT took a few steps in 13 trials, and went on to relax 7. The search was for the whole molecule, and didn't look for its reactions, whose products may lie much lower. Starts were put in contact, so a barrier may lie between the gas and a structure here.", "known_errors": "This sort of face wasn't checked against measurements. On others r²SCAN+rVV10 mostly bound small adsorbates too strongly, with mean errors of 23% for atoms, radicals and CO on bare metals, 31% for other molecules there and 41% on bare conducting compounds. Against the RPA on its own structures, on Cu, Ru, Mo and TiN, r²SCAN+rVV10 bound molecules more strongly by 0.42 eV on average (44%, in 38 cases), and atoms and radicals by 0.45 eV (12%, in 17). rev-vdW-DF2 did so by 21% and 13%. In 70 random cases, two searches that were at least as thorough as this one differed by over 0.05 eV in five (by up to 1.2 eV, or about 50%), and in a sixth only one of them found a minimum with the molecule whole. So a lower structure is missed in a few per cent or more. In 25 cases, 1.3 to 2 times the area moved the energy by 0.02 eV on average (1%), and 0.19 at most. On ten metallic faces two more held layers moved CO's and O's energies by 0.06 eV on average (2%), and by 0.13 at most. ", "notes": ["The energies count from a single molecule, but its vapour can be largely dimers or larger clusters, from which it would bind less strongly."], "adsorption_energy_eV": {"r²SCAN+rVV10": -2.41, "rev-vdW-DF2": -2.02, "vdW-DF2": -1.52}, "agreement": "The 3 functionals agree on the sign. They span 0.89 eV, or 37% of r²SCAN+rVV10's value.", "lower_product_from_another_start": {"about": "So in r²SCAN+rVV10 the whole adsorbate is at best metastable. The barrier to this wasn't calculated and may be high, and other products may lie lower.", "binding": "It is split into C4H10Al (bonded to the surface's Ir and O) and C2H5 (bonded to the surface's O). Within the adsorbate 1 Al–C bond opened. Within the slab 2 Ir–O bonds opened.", "energy_from_the_same_zero_eV": {"r²SCAN+rVV10": -4.24, "rev-vdW-DF2": -3.77, "vdW-DF2": null}, "why_null": {"vdW-DF2": "It didn't keep this form in that functional. It is split into C2H5Al (bonded to the surface's Ir and O), C2H5 (bonded to the surface's O) and C2H5 (bonded to the surface's Ir). Within the adsorbate 2 Al–C bonds opened. Within the slab 2 Ir–O bonds opened."}}, "log10_of_the_desorption_rate_per_s": {"about": "Only an estimate, which takes the binding energy for the barrier. Its prefactor of 1e16 per second is assumed, and could be off by two or three powers of ten. Each 0.1 eV of error in the energy is about another, and r²SCAN+rVV10 mostly binds too strongly, so the true rate is probably higher, and may lie outside the range. A reaction may come first.", "150 °C": {"r²SCAN+rVV10": -13, "range_over_the_functionals": [-13, -2]}, "300 °C": {"r²SCAN+rVV10": -5, "range_over_the_functionals": [-5, 3]}}, "in_r²SCAN+rVV10": {"geometry": {"about": "A bond here is a distance within 0.4 Å of the sum of two covalent radii, or 0.3 Å with H.", "binding": "Its Al is bonded to 1 O of the surface; 3 of its H are each bonded to 1 Ir of the surface.", "bonds_to_the_surface": {"adsorbate Al (which had bonds to 3 C) to surface O (which had bonds to 3 Ir)": {"ang": [1.86], "bond_index_ICOBI": [0.49]}, "adsorbate H (which had bonds to 1 C) to surface Ir": {"ang": [1.93, 1.93, 1.93], "bond_index_ICOBI": [0.1, 0.1, 0.1]}}, "height_of_its_lowest_C_over_the_outermost_O_ang": 1.77, "its_most_changed_bonds_free_and_adsorbed_ang": {"C–H": [[1.092, 1.152], [1.093, 1.152], [1.093, 1.152], [1.098, 1.101]], "Al–C": [[1.963, 2.004], [1.963, 2.003], [1.963, 2.003]], "C–C": [[1.534, 1.509], [1.534, 1.51], [1.534, 1.51]]}, "angles_free_and_adsorbed_deg": {"at its bonded Al": [[119.9, 120.0, 120.1], [114.7, 114.7, 114.7]]}, "largest_move_in_the_slab_but_for_H_ang": {"O": 0.07}, "shortest_distance_to_its_periodic_images_ang": 3.9}, "parts_of_the_energy_eV": {"straining_the_slab": 0.16, "straining_the_adsorbate": 0.69, "between_its_periodic_images_without_the_slab": -0.02, "joining_the_two_in_those_shapes": -3.24}, "rVV10's_term_within_the_whole_eV": -0.88, "bader_charges_e": {"net_on_the_adsorbate's_atoms": 0.48, "at_its_closest_bonds_before_and_after": {"adsorbate Al (which had bonds to 3 C)": [2.32, 2.4], "surface O (which had bonds to 3 Ir)": [-0.83, -1.15], "adsorbate H (which had bonds to 1 C)": [-0.03, -0.08], "surface Ir": [-0.06, -0.03]}}, "dipole_of_the_free_adsorbate_debye": 0.01, "work_function_clean_and_covered_eV": [5.76, 4.94], "d_band_centre_of_the_clean_site_from_the_fermi_level_eV": {"Ir": -2.27}, "other_relaxed_structures": [{"binding": "Its Al is bonded to 2 Ir of the surface; 3 of its H are each bonded to 1 Ir of the surface.", "closest_bonds": ["adsorbate Al (which had bonds to 3 C) to surface Ir (which had 1 O among its neighbours), 2.79 Å", "adsorbate H (which had bonds to 1 C) to surface Ir, 1.90 Å"], "energy_from_the_same_zero_eV": -1.84}], "structure": {"about": "In Å, from the slab's nearest atom, with z along the outward normal.", "cell_ang": [[10.844, 0.0, 0.0], [-5.422, 9.391, 0.0], [0.0, 0.0, 29.0]], "adsorbate": ["Al 0.00 0.00 1.86", "C -2.68 -1.41 1.74", "C -1.93 -0.23 2.33", "H -3.77 -1.36 1.81", "H -2.48 -1.47 0.61", "H -2.33 -2.38 2.10", "H -1.95 -0.33 3.42", "H -2.47 0.70 2.10", "C 2.56 -1.61 1.74", "C 1.17 -1.55 2.33", "H 3.23 -0.82 2.09", "H 3.06 -2.58 1.81", "H 2.51 -1.43 0.61", "H 0.63 -2.48 2.11", "H 1.27 -1.50 3.42", "C 0.11 3.03 1.74", "C 0.76 1.80 2.32", "H -0.04 2.89 0.60", "H -0.90 3.21 2.10", "H 0.70 3.95 1.80", "H 0.68 1.86 3.42", "H 1.83 1.80 2.10"], "nearest_atoms_of_the_slab": ["O 0.00 0.00 0.00", "Ir 0.00 3.12 -1.31", "Ir -2.70 -1.56 -1.31", "Ir 2.70 -1.56 -1.31", "O 2.71 4.70 -0.04", "O 2.71 -4.69 -0.04", "O -5.42 0.00 -0.04", "Ir -1.42 0.82 -1.31", "Ir 0.00 -1.64 -1.31", "Ir 1.42 0.82 -1.31", "Ir -2.72 3.08 -1.27", "Ir -1.31 -3.90 -1.27", "Ir 4.02 0.82 -1.27", "Ir 1.30 -3.90 -1.27", "Ir -4.03 0.82 -1.27", "Ir 2.72 3.08 -1.27", "Ir -1.30 5.51 -1.27", "Ir -4.12 -3.88 -1.27", "Ir 5.42 -1.63 -1.27"]}}, "as_the_other_functionals_relaxed_it": {"rev-vdW-DF2": {"lattice_longer_by_percent": 0.6, "bond_from_its_Al_to_O_ang": 1.88}, "vdW-DF2": {"lattice_longer_by_percent": 4.0, "binding": "Its Al is bonded to 1 O of the surface.", "bond_from_its_Al_to_O_ang": 1.94}}, "orbital_levels_from_the_vacuum_eV": {"about": "An empty level within 1.2 eV of the vacuum is left out.", "r²SCAN+rVV10": {"free_adsorbate": {"highest_filled": -5.91}}}, "runs_below": "They are those on the slab with its adsorbate, and any that ran out of memory. The references' had like inputs, and are left out with their warnings. The first steps were stopped after six on purpose, which the DFT code can call a failure.", "run_times": ["relaxations with a learned potential, and not DFT (90 atoms): 30 s on one shared H100.", "search for poses with the learned potential PET-MAD-S 1.6.0 and D3 (90 atoms): 1,439 s on 16 vCPUs (AMD EPYC).", "r²SCAN+rVV10 first steps from several poses in the DFT code, 4 runs (90 atoms): 1,001 to 2,173 s each on 8 vCPUs (AMD EPYC, Intel Xeon).", "r²SCAN+rVV10 relaxation, 7 runs (90 atoms): 167 to 2,008 s each on 8 vCPUs (AMD EPYC, Intel Xeon).", "r²SCAN+rVV10 single point, 3 runs (90 atoms): 390 to 1,005 s each on 8 vCPUs (AMD EPYC, Intel Xeon).", "rev-vdW-DF2 relaxation, 2 runs (90 atoms): 201 to 495 s each on 8 vCPUs (AMD EPYC).", "rev-vdW-DF2 single point, 2 runs (90 atoms): 151 to 217 s each on 8 vCPUs (AMD EPYC, Intel Xeon).", "vdW-DF2 relaxation, 2 runs (90 atoms): 473 to 490 s each on 8 vCPUs (AMD EPYC, Intel Xeon).", "vdW-DF2 single point, 2 runs (90 atoms): 61 to 229 s each on 16 vCPUs (AMD EPYC, Intel Xeon)."]}